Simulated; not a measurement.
{"formula": "Y2RuZn", "space_group": "P4/mmm", "property": "surface energy and work function", "of": {"face": "(0 0 1)", "terminations": ["Y, with Ru at 1.64 Å beneath it as cut", "Zn, with Y at 1.88 Å beneath it as cut"]}, "method": {"name": "r²SCAN on a slab", "program": "dft", "known_error": "In our r²SCAN tests, work functions were 0.2 eV too low on average and up to 0.7 (37 faces of 16 crystals), and five elements' mean surface energies within 21% of measurement; compounds' are untested."}, "notes": ["The surface stress is rough: in our test on one face of a metal, it went from 0.8 to 1.9 N/m with the mesh and the thickness.", "The cut breaks 33.3 Y–Zn (3.09 Å) and 8.3 Ru–Zn (3.52 Å) bonds per nm², for the two new faces together.", "The slab's two sides differ, so its energy and stress are their means, and any pair of numbers is in the order of the terminations.", "The slab is bare and stoichiometric. A learned potential (PET-OMat) chose its cut and starting positions, from which r²SCAN relaxed it, with its middle held. A reconstruction may have been missed, and no other thickness was tried."], "caution": "The crystal's structure or ground state is in some doubt; see the notes after the results.", "structure": {"cell": {"a": 3.468, "c": 7.038}, "sites": [["Y", "2g", 0, 0, 0.233], ["Ru", "1c", 0.5, 0.5, 0], ["Zn", "1d", 0.5, 0.5, 0.5]], "relaxed_in": "r²SCAN", "starting_structure": "a calculated one from the Open Quantum Materials Database", "slab": {"atoms": 8, "thickness_A": 14.1, "surface_cell": {"a": 3.47, "b": 3.47, "gamma": 90.0}}}, "values": {"mean_surface_energy_J_per_m2": 1.16, "work_function_eV": [3.05, 4.01], "mean_tensile_surface_stress_averaged_over_directions_N_per_m": 1.5, "outer_atoms_move_out_from_slab_middle_A": [{"Y": -0.03}, {"Zn": -0.01}]}, "ground_state": {"method": "r²SCAN", "program": "dft", "energy_above_hull_meV_per_atom": 0, "magnetic_order": "none"}, "notes_on_the_results": {"notes": ["The remaining notes are on the crystal's structure and ground state.", "Learned potentials relaxed some other structures of this formula and put them higher, and DFT didn't calculate them, so one may still be lower."]}, "run_times": {"this_property": ["The learned potential PET-OMat, first guess at the structure, which DFT may not use (4 atoms): 5 s on 4 vCPUs (AMD EPYC).", "The learned potential PET-OMat, screening and relaxations of candidate slabs, 3 runs (at most 112 atoms): from 30 s (1 face) to 2.6 min (14 faces) on 16 vCPUs (AMD EPYC), summing to 3.7 min.", "r²SCAN relaxation in a fixed cell (8 atoms, 121 k-points, cell with vacuum, 4 steps): 33 s on 4 vCPUs (Intel Xeon).", "r²SCAN relaxation in a fixed cell, 3 runs (cell with vacuum): from 20 s (24 atoms, 44 k-points, 5 steps) to 53 s (40 atoms, 33 k-points, 4 steps) on 16 vCPUs, summing to 2.0 min.", "r²SCAN single point, 5 runs: from 28 s (4 atoms, 2,560 k-points) to 71 s (8 atoms, 1,216 k-points) on 4 vCPUs (Intel Xeon), summing to 4.6 min.", "r²SCAN single point, 3 runs (cell with vacuum): from 23 s (20 atoms, 128 k-points) to 61 s (40 atoms, 64 k-points) on 16 vCPUs, summing to 2.0 min.", "Together these used 2.4 vCPU-hours.", "These runs were for 4 cuts of its faces together."]}}